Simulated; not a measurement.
{"formula": "La3Sc2Mg3", "space_group": "Immm", "property": "magnetic ground state among collinear orders", "method": {"name": "r²SCAN", "program": "dft", "known_error": "On metals with no moment on V to Ni or in an f shell in our tests, it told rightly whether a magnet has a net moment or is an antiferromagnet in 4 of 7, gave moments to 7 of 18 that have no magnetic order, and made weak magnets' moments several times too large. Its competing phases and elements may have used any of our builds. Put on one zero, their energies agreed within 0.13 meV per atom in nine of ten, but about one magnetic run in fifty ended in another state."}, "notes": ["The moments are spins alone, and a site's is that within a sphere whose radius is about 0.4 of its atom's shortest bond.", "A label such as La2 counts that element's sites, in the structure's order.", "r²SCAN can give a metal moments that are too large, or that the real one lacks, and can choose the wrong order."], "caution": "Some of these results are doubtful; see the notes after them.", "values": {"magnetic_order": "antiferromagnetic", "kind_of_order_is_decided_in_this_method": true, "net_moment_μB_per_formula_unit": 0.0, "site_moments_μB": {"La2": [0.1, -0.1], "Sc": [0.3, -0.3]}, "list_of_orders": [{"order": "the ground state's order (spins opposed in none of the Sc–Sc pairs at 3.42 Å, none at 3.73 Å and all at 10.75 Å)", "energy_meV_per_magnetic_atom": -7.2}, {"order": "parallel spins", "energy_meV_per_magnetic_atom": 0}, {"order": "spins opposed in half of the Sc–Sc pairs at 3.42 Å, none at 3.73 Å and none at 10.75 Å", "energy_meV_per_magnetic_atom": 0.8}, {"order": "spins opposed in half of the Sc–Sc pairs at 3.42 Å, none at 3.73 Å and all at 10.75 Å", "energy_meV_per_magnetic_atom": 7.8}]}, "structure": {"cell": {"a": 3.726, "b": 5.643, "c": 22.492}, "sites": [["La", "2a", 0, 0, 0], ["La", "4j", 0.5, 0, 0.3702], ["Sc", "4i", 0, 0, 0.239], ["Mg", "2c", 0.5, 0.5, 0], ["Mg", "4j", 0.5, 0, 0.1288]], "relaxed_in": "r²SCAN", "starting_structure": "a calculated one from the Alexandria database"}, "ground_state": {"method": "r²SCAN", "program": "dft", "energy_above_hull_meV_per_atom": 64}, "notes_on_the_results": {"notes": ["By their coarse meshes of k-points, the list's energies can be several meV off.", "Spins are parallel out to 10.15 Å, and opposed in all of the Sc–Sc pairs at 10.75 Å and in none at 11.18 Å. The spins form alternating (001) layers, 11.2 Å apart.", "This is the lowest state found from 11 collinear starts. The list's distances and energies, per Sc, are from rougher runs with fewer k-points, on the structure relaxed from parallel spins. With the full k-points, and relaxed only where that promised a gain, this state lies 4.9 meV per Sc below parallel spins. Relaxing this order promised next to no gain, so its structure is the one to which the parallel start relaxed. The list leaves out further states, from +14.2 up."]}}